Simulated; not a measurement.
{"formula": "Ra2NpO2(PO4)2", "space_group": "C2/m", "property": "magnetic ground state among collinear orders", "method": {"name": "r²SCAN", "program": "dft", "known_error": "On compounds of Ce, Yb and the actinides in our tests, it told rightly whether a magnet has a net moment or is an antiferromagnet in 29 of 41, and gave moments to 30 of 43 that have no magnetic order."}, "notes": ["The moments are spins alone, and a site's is that within a sphere whose radius is about 0.4 of its atom's shortest bond.", "A label such as O1 counts that element's sites, in the structure's order.", "The values with spin–orbit coupling rest on a further run, with no atom moved and the spins started along c. All the others leave it out. A small change in an actinide's spin doesn't show that the coupling matters little.", "Nearly all the compounds of Ra from which the hull is built are copies of like elements' compounds, so a missing competing phase is likelier than usual.", "A partly filled 5f shell has several states in r²SCAN, and a calculation can end in one that is up to 0.1 eV per atom above the lowest, with another gap and another ranking of the magnetic orders.", "The moments on neptunium are the spins alone, without the orbital moment, which opposes the spin and is usually as large or larger. The real moments on neptunium, and their order, may be quite different, or they may vanish.", "r²SCAN puts the filled 5f levels of neptunium too high and the empty ones too low, so the real gap may be much wider than r²SCAN's, as it was by 1.5 to 2 eV in our tests of three dioxides.", "With spin–orbit coupling a gap in r²SCAN is usually too narrow, so it needn't be nearer the real one than the gap without."], "caution": "Some of these results are doubtful; see the notes after them.", "structure": {"cell": {"a": 12.837, "b": 5.483, "c": 7.206, "beta": 102.46}, "sites": [["Ra", "4i", 0.3367, 0, 0.2925], ["Np", "2a", 0, 0, 0], ["P", "4i", 0.3565, 0, 0.7781], ["O", "4i", 0.0324, 0, 0.7731], ["O", "4i", 0.2482, 0, 0.6415], ["O", "4i", 0.448, 0, 0.6761], ["O", "8j", 0.1358, 0.2744, 0.0853]], "relaxed_in": "r²SCAN", "starting_structure": "a guess, made by putting other elements into another crystal's structure, with its cell estimated from like compounds, by learned potentials and a fit to DFT's volumes"}, "values": {"magnetic_order": "ferromagnetic", "kind_of_order_is_decided_in_this_method": false, "net_moment_μB_per_formula_unit": 1.0, "magnetisation_T": 0.047, "site_moments_μB": {"Np": 0.8, "O1": -0.03}, "with_spin_orbit": {"sizes_of_spin_moments_μB": {"Np": 0.75}, "net_spin_moment_μB_per_formula_unit": 0.94}, "without_it_on_the_same_k_points": {"sizes_of_spin_moments_μB": {"Np": 0.8}, "net_spin_moment_μB_per_formula_unit": 1.0}, "list_of_orders": [{"order": "spins opposed in all of the Np–Np pairs at 5.48 Å, half at 6.98 Å and none at 7.21 Å", "energy_meV_per_magnetic_atom": -0.1}, {"order": "spins opposed in all of the Np–Np pairs at 5.48 Å, half at 6.98 Å and all at 7.21 Å", "energy_meV_per_magnetic_atom": -0.1}, {"order": "spins opposed in none of the Np–Np pairs at 5.48 Å, all at 6.98 Å and none at 7.21 Å", "energy_meV_per_magnetic_atom": 0.0}, {"order": "spins opposed in none of the Np–Np pairs at 5.48 Å, none at 6.98 Å and all at 7.21 Å", "energy_meV_per_magnetic_atom": 0.0}, {"order": "parallel spins", "energy_meV_per_magnetic_atom": 0}]}, "ground_state": {"method": "r²SCAN", "program": "dft", "energy_above_hull_meV_per_atom": 0}, "notes_on_the_results": {"notes": ["By their coarse meshes of k-points, the list's energies can be several meV off.", "The lowest orders that were compared lie within 1 meV per magnetic atom of each other, so in this method the crystal would order only below about 10 K, if at all, unless other pairs of spins couple more strongly.", "The magnetic order is undecided, since the lowest states are too close to rank with confidence. One of them has opposed spins and no net moment, and the values are for another.", "No state is clearly lower than this one, of those found from seven collinear starts. The list's distances and energies, per Np, are from rougher runs with fewer k-points, on the structure relaxed from parallel spins. With the full k-points, and relaxed only where that promised a gain, the best other state lies 0.1 meV per Np lower. That is so slight that parallel spins are shown by convention. The gap depends on the order: in r²SCAN and on the same k-points, another state, with opposed spins and no net moment, has a gap that is 0.06 eV wider. The list leaves out further states, from 0.0 up."]}}